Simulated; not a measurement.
{"formula": "Ba2MgAu2", "space_group": "Ibam", "property": "plasma frequency and Fermi velocity", "method": {"name": "r²SCAN", "program": "The DFT code and BoltzTraP2 26.3.1", "known_error": "In our tests on 28 metals, its plasma frequencies missed the measured ones by 13% in the median and were mostly too high, most of all in the magnets Fe and FeSn, at 1.7 and 2.6 times the measured."}, "notes": ["BoltzTraP2 interpolated the bands from 724 irreducible k-points. The sums over the Fermi surface are at 300 K, without spin–orbit coupling. The plasma frequency is Drude's, unscreened. All electrons are taken to have one mean free path λ, which isn't calculated. Correlations that make electrons heavier are left out."], "structure": {"cell": {"a": 8.153, "b": 12.539, "c": 6.553}, "sites": [["Ba", "8j", 0.1518, 0.3512, 0], ["Mg", "4a", 0, 0, 0.25], ["Au", "8j", 0.2307, 0.099, 0]], "relaxed_in": "r²SCAN", "starting_structure": "a calculated one from the Alexandria database"}, "values": {"plasma_frequency_eV": 2.06, "rms_fermi_velocity_1e5_m_per_s": 3.26, "resistivity_times_mean_free_path_1e-16_ohm_m2": 41.4, "lowest_plasma_frequency_eV": 1.86, "highest_plasma_frequency_eV": 2.19, "resistivity_times_mean_free_path_along_best_axis_1e-16_ohm_m2": 37.5, "resistivity_times_mean_free_path_along_worst_axis_1e-16_ohm_m2": 52.0}, "ground_state": {"method": "r²SCAN", "program": "dft", "energy_above_hull_meV_per_atom": 30, "magnetic_order": "none"}, "notes_on_the_results": {"notes": ["The plasma frequency is 2.19 eV along c, 2.11 along a and 1.86 along b, with a root mean square of 2.06. On their own k-mesh, these sums have 0.51 states per eV and atom at the Fermi level.", "The resistivity times λ is 37.5 × 10⁻¹⁶ Ω m² along a, 37.6 along c and 52.0 along b, with a harmonic mean of 41.4."]}, "run_times": {"this_property": ["r²SCAN single point with band energies, 7 runs (10 atoms, 144 k-points): from 8 s (bands at 48 k-points) to 38 s (bands at 724 k-points) on 16 vCPUs (AMD EPYC), summing to 2.3 min.", "BoltzTraP2, band interpolation and Boltzmann transport, 4 runs (10 atoms, 5 bands): from 2 s (48 irreducible k-points) to 5 s (724 irreducible k-points) on 4 vCPUs (AMD EPYC), summing to 12 s.", "Together these used 38 vCPU-minutes."]}}